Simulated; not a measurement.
{"material": "amorphous Ge₂₉Sb₂₀Te₅₁", "nominal_atomic_percent": {"Ge": 29.0, "Sb": 20.0, "Te": 51.0}, "how_its_cells_were_made": "A learned potential (a NEP) cooled 6 melts of about 100 atoms (starting temperature 1200 K) at 0.7 to 6.3 K/ps, under 0.3 GPa, and another, PET-MAD, annealed them. VASP, in r²SCAN+rVV10 without spin, then relaxed each glass's atoms and volume at 0 K. The melts were cooled under a load, which was chosen to bring six trial glasses near their measured densities. So fast a quench leaves more disorder than a real glass has, and the composition may really crystallise or unmix.", "remarks": ["Some of these results are doubtful; see the notes after them."], "cell": "Number 1 of 5. One cell's values scatter about the glass's.", "atoms_in_the_cell": {"Ge": 29, "Sb": 20, "Te": 51}, "structure": {"method": "A learned potential's quench, last relaxed in r²SCAN+rVV10 by our DFT code.", "cubic_cell_side_angstrom": 14.808, "positions_angstrom": {"Ge": [[14.67, 13.66, 5.57], [7.46, 4.48, 12.61], [1.46, 9.63, 3.11], [10.16, 9.52, 0.21], [4.7, 11.23, 12.48], [12.07, 4.56, 5.06], [5.39, 9.03, 9.22], [9.8, 5.2, 13.79], [6.2, 7.49, 5.61], [2.54, 4.27, 9.03], [13.09, 11.46, 12.77], [2.06, 7.57, 1.82], [13.24, 0.52, 11.07], [13.13, 7.44, 3.32], [2.49, 10.88, 11.23], [6.31, 0.13, 11.05], [4.99, 14.22, 4.98], [10.71, 4.92, 11.37], [13.17, 11.37, 1.94], [14.24, 2.87, 10.81], [0.48, 4.49, 3.08], [8.84, 2.96, 0.13], [13.77, 5.72, 8.35], [3.05, 9.91, 8.93], [6.3, 6.86, 12.52], [3.09, 8.18, 14.46], [11.11, 13.92, 5.16], [11.23, 2.41, 1.73], [0.38, 12.29, 11.18]], "Sb": [[2.21, 6.32, 10.78], [8.57, 5.81, 3.26], [3.57, 14.68, 7.25], [8.64, 0.28, 4.53], [12.01, 13.05, 8.77], [10.35, 1.46, 10.35], [9.88, 6.72, 7.74], [3.74, 10.06, 4.54], [1.67, 0.08, 2.29], [7.79, 12.0, 1.6], [7.95, 12.84, 8.05], [5.8, 1.34, 1.52], [2.98, 3.73, 3.62], [13.87, 0.64, 13.76], [3.54, 7.37, 5.52], [12.19, 8.5, 10.7], [4.17, 6.29, 2.88], [0.77, 14.58, 9.82], [2.69, 0.62, 11.85], [5.41, 2.15, 7.63]], "Te": [[13.06, 13.78, 3.33], [11.72, 4.88, 0.83], [4.19, 5.89, 13.89], [7.09, 8.32, 3.32], [0.27, 5.93, 0.9], [4.06, 13.34, 2.69], [6.75, 2.04, 13.38], [5.22, 13.09, 9.08], [13.73, 5.52, 11.17], [12.16, 13.24, 14.44], [7.24, 9.14, 7.37], [8.35, 3.7, 10.21], [1.36, 8.96, 12.62], [5.11, 6.51, 9.91], [8.58, 7.38, 0.07], [13.97, 9.81, 4.39], [10.12, 10.65, 2.62], [12.66, 9.16, 14.2], [14.22, 11.29, 8.84], [1.05, 11.44, 1.32], [12.3, 8.26, 7.87], [1.54, 1.0, 5.01], [10.84, 11.65, 6.53], [2.98, 2.37, 1.09], [4.81, 10.07, 0.01], [1.38, 3.04, 12.54], [3.8, 4.36, 6.75], [12.77, 0.41, 6.83], [9.88, 2.95, 4.07], [4.32, 2.73, 10.2], [0.4, 2.94, 8.32], [11.09, 2.3, 12.92], [8.84, 13.97, 11.08], [10.83, 7.15, 4.82], [8.66, 0.66, 7.48], [11.47, 4.29, 7.82], [1.4, 7.9, 8.59], [9.56, 7.42, 10.66], [5.58, 13.51, 13.31], [14.68, 6.05, 5.12], [6.94, 12.47, 5.24], [5.91, 1.82, 4.39], [11.05, 11.08, 11.06], [7.35, 5.14, 5.77], [8.71, 14.66, 1.47], [1.37, 13.78, 13.81], [6.73, 10.19, 11.13], [6.7, 4.13, 1.5], [13.69, 2.44, 3.01], [2.39, 11.27, 6.74], [8.79, 11.38, 13.81]]}}, "density": {"method": "The volume that VASP's r²SCAN+rVV10 gave after the learned potential's quench.", "known_error": "It was about 4% under the measured density in 32 chalcogenide glasses and films.", "g_per_cm3": 5.65}, "thermal_conductivity": {"method": "Calculated by the harmonic theory of Allen and Feldman, in r²SCAN+rVV10 without spin, by our plane-wave PAW DFT code. That relaxed the cell's atoms again at its volume, to 0.003 eV/Å, and found its force constants by perturbation theory, at 300 eV and Γ. They were interpolated to 4×4×4 wavevectors. The long-ranged forces of the Born charges are left out in this cell, where the filled and empty levels at that k-point, which may be a defect's, lie within 0.5 eV, and the levels there are smeared by 0.05 eV. A mode's diffusivity sums its couplings to the others by the heat flux, and we gave that sum's delta function a Gaussian's standard deviation of 0.3 meV, which is four spacings of the lower half of the modes. The modes have Bose–Einstein statistics, and the structure is frozen at every temperature. Anharmonicity, the long free paths of sound waves, any electrons' heat and a film's interfaces are left out.", "known_error": "It usually reads low, and it failed its check on changes. For about 35 chalcogenide glasses and films at room temperature, it gave a median of about 0.75 of the measured value, and 0.6 to 1.15 for eight in ten. Most bulk selenides read about 0.7, as did Ge₂Sb₂Te₅, the best-measured film, while one laboratory's films and two Te-rich glasses mostly read high. It followed the changes among bulk Ge–Ga–Se glasses, but among like tellurides it did worse than assuming none. Other temperatures are unchecked, and many such glasses soften or crystallise below 600 K.", "at_300_k_w_per_m_k": 0.155, "along_x_y_and_z_at_300_k_w_per_m_k": [0.147, 0.165, 0.153], "by_temperature_w_per_m_k": {"100 K": 0.145, "150 K": 0.151, "200 K": 0.153, "250 K": 0.155, "300 K": 0.155, "400 K": 0.156, "500 K": 0.156, "600 K": 0.156}}, "notes_on_the_results": {"remarks": ["2 of the 6 melts showed Bragg peaks at first, and ended amorphous only when cooled again, faster.", "1 of the 6 melts ended with crystallites or stacked layers, and is left out."]}, "run_times": ["r²SCAN+rVV10 relaxation, perturbation theory and Allen–Feldman sums in our DFT code (100 atoms): 2,586 s on 16 vCPUs (AMD EPYC)."]}